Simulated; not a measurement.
{"formula": "LiScNiGe", "space_group": "F-43m", "property": "Bader charges", "method": {"name": "r²SCAN, with Bader's analysis of the density", "program": "our DFT code", "known_error": "In our tests on over 100 crystals, our DFT code's and VASP's mean charges of an element differed by 0.01 e in the median, and by about 0.3 e at most, in perchlorates, where our DFT code's match a calculation with all the electrons."}, "notes": ["A Bader charge is not an oxidation state: in a salt it's usually smaller, and in an alloy it also counts how the atoms share the space.", "Our own script averages the atoms' charges, and gives any maximum of the density on a bond between two like atoms of a non-metal or metalloid to those atoms.", "The remaining notes are on the crystal's structure and ground state.", "In an intermetallic compound, boride, carbide or silicide of a transition metal, the gap in r²SCAN can be too wide as well as too narrow."], "values": {"mean_charges_e": {"Li": 0.83, "Sc": 1.41, "Ni": -1.01, "Ge": -1.23}, "mean_basin_volumes_Å3": {"Li": 3.1, "Sc": 11.1, "Ni": 17.2, "Ge": 23.0}}, "structure": {"cell": {"a": 6.014}, "sites": [["Li", "4a", 0, 0, 0], ["Sc", "4c", 0.25, 0.25, 0.25], ["Ni", "4b", 0.5, 0.5, 0.5], ["Ge", "4d", 0.75, 0.75, 0.75]], "relaxed_in": "r²SCAN", "starting_structure": "a calculated one from the Open Quantum Materials Database"}, "ground_state": {"method": "r²SCAN", "program": "our DFT code", "energy_above_hull_meV_per_atom": 5, "magnetic_order": "none"}, "run_times": {"this_property": ["Our DFT code, r²SCAN single point with Bader charges (4 atoms, 9×9×9 k-mesh): 8 s on 4 vCPUs (Intel Xeon)."]}}